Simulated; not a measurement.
{"formula": "LaCoRuGe2", "space_group": "I-4m2", "property": "Mössbauer parameters", "of": {"nucleus": "99Ru"}, "method": {"name": "r²SCAN", "program": "dft", "known_error": "In our tests its isomer shifts missed 11 measured ones by 0.06 mm/s on average, of a range of 1.9."}, "notes": ["The parameters are for atoms at rest. Velocities are for the γ ray of 89.4 keV. The coupling is eQVzz, for the excited level's tabulated quadrupole moment Q of +231 mb (Stone, IAEA, INDC(NDS)-0833, 2021).", "The isomer shift is against Ru metal, from the density at the nucleus by a straight line that is fitted to the measured shifts of 11 sites. Four of those are complex ions, which we calculated in salts of our own choice. We haven't compared this nucleus's calculated couplings with measured ones.", "The remaining notes are on the crystal's structure and ground state.", "r²SCAN puts the magnetic metals Cr, Fe and Co too low in energy beside many of their compounds, so one that has been made can seem unstable, most of all where that element is among its competing phases."], "values": {"sites": {"Ru": {"isomer_shift_mm_per_s": -0.36, "quadrupole_coupling_mm_per_s": -0.07, "Vzz_1e21_V_per_m2": -0.89, "asymmetry": 0, "Vzz_axis": "along c"}}}, "structure": {"cell": {"a": 4.158, "c": 10.395}, "sites": [["La", "2a", 0, 0, 0], ["Co", "2c", 0, 0.5, 0.25], ["Ru", "2d", 0, 0.5, 0.75], ["Ge", "4e", 0, 0, 0.3646]], "relaxed_in": "r²SCAN", "starting_structure": "a calculated one, made by putting other elements into a structure from the Materials Project or the Crystallography Open Database and relaxing it with the learned potential PET-OMat"}, "ground_state": {"method": "r²SCAN", "program": "dft", "energy_above_hull_meV_per_atom": 27, "magnetic_order": "none"}, "notes_on_the_results": {"notes": ["By Löwdin's projections, Ru's d orbitals hold 7.50 electrons, and dxy + dx²−y² − (dxz + dyz)/2 − dz² is −0.17, with z along the axis of Vzz. These counts move charge from anions to cations, so they compare only between sites with like neighbours, and to about 0.03 electron. A positive imbalance makes Vzz more positive, but uneven p orbitals, which aren't counted, often outweigh it."]}, "run_times": {"this_property": ["r²SCAN single point with electric field gradients, 2 runs (5 atoms): 29 s (2,025 k-points) and 61 s (4,608 k-points) on 4 vCPUs (AMD EPYC).", "r²SCAN single point (5 atoms, 1,152 k-points): 24 s on 4 vCPUs (AMD EPYC).", "Together these used 7.6 vCPU-minutes."]}}